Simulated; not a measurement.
{"formula": "Ti2CuAu", "space_group": "P4mm", "property": "optical response and colour of a metal", "method": {"name": "r²SCAN", "program": "dft", "known_error": "In our tests on 21 metals, its reflectance near 633 nm missed the measured one by 4 percentage points in the median, but by 19 to 28 in copper, TiN and AuAl₂, and in an earlier test by 38 in VN."}, "notes": ["The spectrum is that of independent particles, without local fields or spin–orbit coupling. The free electrons' damping isn't calculated, but taken as 0.1 eV. The transitions between bands are smeared by 0.1 eV, and their lifetimes, which would smooth peaks and dips, are left out.", "A reflectance is a flat surface's at normal incidence, and the colour is that of its mirror reflection in daylight. They and ε are means over polarisations. The film is free-standing and has that mean ε, and the sunlight is AM1.5G. The sphere is far smaller than the wavelength, and a value for a range is a mean over photon energy. The dip is the lowest clear local minimum from 390 to 750 nm, and its place is only rough.", "r²SCAN puts the filled d bands of Cu and Au too high, so any transitions from them begin too low, in a true metal by some tenths of an eV.", "The lowest plasmon is taken as the first energy at which ε₁ rises through zero with an ε₂ under 2, or under 5 if that zero is sharp. The strongest peak of energy loss can lie far higher. Over 8 eV ε₁ often grazes zero, so the plasmon can be many eV wide, and another zero could have counted. Its energy hasn't been tested against measurement."], "structure": {"cell": {"a": 3.218, "c": 5.975}, "sites": [["Ti", "1a", 0, 0, 0], ["Ti", "1b", 0.5, 0.5, 0.2778], ["Cu", "1a", 0, 0, 0.5001], ["Au", "1b", 0.5, 0.5, 0.7483]], "relaxed_in": "r²SCAN", "starting_structure": "a calculated one from the Open Quantum Materials Database"}, "values": {"unscreened_plasma_energy_of_free_electrons_eV": 3.95, "least_unscreened_plasma_energy_over_polarisations_eV": 3.12, "polarisation_of_plasmon_and_onset": "across c", "lowest_plasmon_eV": 13.73, "interband_onset_eV": null, "reflectance_percent": {"450 nm": 47, "550 nm": 62, "633 nm": 60, "650 nm": 59}, "permittivity_at_633_nm": {"ε1": 4.5, "ε2": 33}, "dip_in_reflectance": {"wavelength_nm": 440, "reflectance_percent": 46}, "interband_ε2": {"0.5 eV": 7.9, "0.75 eV": 23, "1 eV": 33, "1.25 eV": 26, "1.5 eV": 27, "2 eV": 33, "3 eV": 15, "5 eV": 10}, "colour_CIELAB": {"L*": 82, "a*": -5, "b*": 12, "C*": 13}, "sunlight_absorbed_by_an_opaque_piece_percent": 44, "daylight_through_a_10_nm_film_percent": 17, "width_of_hyperbolic_range_eV": 0.0, "absorption_of_a_small_sphere_in_water_um2_per_um3": {"400 to 700 nm": 13, "700 to 1350 nm": 4.0}, "mean_interband_ε2_from_800_to_2500_nm": 25}, "ground_state": {"method": "r²SCAN", "program": "dft", "energy_above_hull_meV_per_atom": 6, "magnetic_order": "none"}, "notes_on_the_results": {"notes": ["The free electrons' plasma energy is 3.95 eV (4.3 across c and 3.1 along c). The plasmon is given for light polarised across c, where the crystal conducts best. That polarisation's ε₁ first rises through zero at 0.63 eV, but with an ε₂ of 21 that is too damped to count as a plasmon. The lowest zero that is sharp, or has little loss, is the plasmon at 13.73 eV.", "Up to 8 eV, the mean ε₂ of the transitions between bands has local peaks of 36 at 1.0 eV, 33 at 2.0 eV and 11 at 5.3 eV. For light polarised across c, the ε₂ of the transitions between bands is already over 1 at 0.3 eV, the lowest energy that is looked at, so no onset is given. A clear window, in which it stays under 1 just above the plasmon, is looked for only where the plasmon lies under 5 eV.", "Between 0.5 and 5 eV, a small sphere of it in water absorbs with its most prominent peak at 4.56 eV, where its cross-section for each volume is 57 μm² per μm³ and ε is −2.4 + 5.5i for the polarisation that absorbs most. The sphere's plasmon needs ε₁ near −3.5 and a small ε₂.", "From 3.22 eV to 3.60 eV, ε₁ is negative for one polarisation and positive for another, and that is the widest of several such stretches. But to count as hyperbolic it has to be larger in size than ε₂ in both, and no such range is 0.05 eV wide. Within that stretch it comes nearest at 3.53 eV, where ε is −0.68 + 15i across c and 0.84 + 17i along c."]}, "run_times": {"this_property": ["r²SCAN single point with independent-particle optics (4 atoms, 968 k-points, 30 empty bands, k·p interpolation between the k-points): 3.0 min on 4 vCPUs (AMD EPYC)."]}}